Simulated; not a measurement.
{"formula": "KCaUBr6", "space_group": "P-31c", "property": "effective masses", "method": {"name": "r²SCAN+U without spin–orbit coupling or phonons, as the bare bands' conductivity masses, averaged over each edge's carriers at 300 K", "program": "The DFT code and BoltzTraP2 26.3.1"}, "notes": ["A carrier's mass is the harmonic mean over directions.", "The distance to the next band is the least at one k-point, among the states within 0.1 eV of the edge.", "A density-of-states mass is that of one band with both spins which would hold as many carriers.", "The moments are held in their order, which a real crystal may have lost at 300 K. Another order, even of nearly the same energy, can halve or double a heavy mass.", "Values are capped at 50 mₑ. A heavier mass is only rough, and the interpolation's noise can make it far too light.", "These masses can depend strongly on the U, and with the same U two codes differed by a quarter in one of our tests. Real carriers in such a crystal may hop as small polarons, which are left out.", "In reality an actinide's 5f bands are much changed by spin–orbit coupling and by correlation, which are left out, so the figures for any edge that is made of them are only a rough guide.", "Coordinates of k are in the reciprocal axes of the conventional cell.", "The remaining notes are on the crystal's structure and ground state.", "The ground state's moments on uranium are the spins alone, without the orbital moments that spin–orbit coupling brings. The real moments on uranium, and their order, may be quite different, or they may vanish.", "In our tests on UO₂, CeO₂ and CeF₃, the gap in r²SCAN+U was about 1 to 3 eV too narrow (against the measured gaps in Chen and Kaltsoyannis, J. Phys. Chem. C 126, 11426, 2022; Lukens et al., Chemical Science, 2023; and Itoh et al., Journal of Luminescence, 2009).", "With spin–orbit coupling a gap in r²SCAN+U is usually too narrow, so it needn't be nearer the real one than the gap without.", "r²SCAN+U can choose the wrong magnetic order, or give one to a crystal that really has none."], "caution": "Some of these results are doubtful; see the notes after them.", "structure": {"cell": {"a": 7.546, "c": 14.012}, "sites": [["K", "2b", 0, 0, 0], ["Ca", "2c", "1/3", "2/3", 0.25], ["U", "2d", "2/3", "1/3", 0.25], ["Br", "12i", 0.003, 0.366, 0.1325]], "relaxed_in": "r²SCAN+U (U = 1 eV on uranium)", "starting_structure": "a calculated one from the Alexandria database"}, "values": {"electron_mass_mₑ": 8.6, "electron_masses_by_direction_mₑ": {"in the ab plane": 6.1, "along c": "over 50"}, "electron_density_of_states_mass_mₑ": 7.0, "effective_density_of_conduction_states_at_300_K_per_cm3": 4.6e+20, "conduction_bottom_at": "M", "distance_to_the_next_conduction_band_of_its_spin_eV": 0.0, "distance_to_the_conduction_bottom_of_the_other_spin_eV": 0.53, "hole_mass_mₑ": "over 50", "hole_masses_by_direction_mₑ": {"in the ab plane": "over 50", "along c": "over 50"}, "hole_density_of_states_mass_mₑ": 32, "effective_density_of_valence_states_at_300_K_per_cm3": 4.5e+21, "valence_top_at": "near k = (0.33, 0.33, 0.02)", "distance_to_the_next_valence_band_of_its_spin_eV": 0.0, "distance_to_the_valence_top_of_the_other_spin_eV": 2.47}, "ground_state": {"method": "r²SCAN+U", "program": "dft", "energy_above_hull_meV_per_atom": 18, "magnetic_order": "ferromagnetic", "kind_of_order_is_decided_in_this_method": false}, "notes_on_the_results": {"notes": ["Electrons, whose edge lies at M: 6.09 mₑ in the ab plane and 54 along c, with a harmonic mean of 8.65. Their density-of-states mass, that of one band with both spins which would hold as many carriers as all their valleys do, is 6.98 mₑ. At the edge's own wavevector, the next band of its spin lies 0.04 eV higher. Among the states within 0.1 eV of the edge, that vertical distance falls to zero. The other spin's edge lies about 0.53 eV higher.", "The valence band comes within 0.02 eV of its top at M too.", "Holes, whose edge lies at a point near k = (0.33, 0.33, 0.02): 350 mₑ in the ab plane and 310 along c, with a harmonic mean of 330. Their band comes within 0.02 eV of that edge at M, where the gap counts as direct. Their density-of-states mass, that of one band with both spins which would hold as many carriers as all their valleys do, is 31.7 mₑ. At the edge's own wavevector, the next band of its spin lies 0.01 eV lower. Among the states within 0.1 eV of the edge, that vertical distance falls to zero. The other spin's edge lies about 2.47 eV lower.", "The remaining notes are on the crystal's structure and ground state.", "The magnetic order is undecided, since the lowest states are too close to rank with confidence. The spins lie 7.5 Å or more apart and hardly couple, so they would be paramagnetic at all but the lowest temperatures."], "on_the_method": {"known_error": "We have no test on magnets or on bands as narrow as its electrons' and holes', whose masses depend strongly on the functional and the U, and whose real carriers often hop as small polarons."}}, "run_times": {"this_property": ["r²SCAN+U single point with band energies, 6 runs (18 atoms, 75 k-points, spin-polarised): from 43 s (bands at 1 k-point) to 2.9 min (bands at 320 k-points) on 16 vCPUs, summing to 9.8 min.", "BoltzTraP2, band interpolation and Boltzmann transport (18 atoms, 18 bands, 140 irreducible k-points): 9 s on 4 vCPUs (Intel Xeon).", "Together these used 2.6 vCPU-hours."]}}